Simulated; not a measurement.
{"formula": "Sr5PbBr12", "space_group": "C2/m", "property": "orbital make-up of the electronic states", "method": {"name": "r²SCAN+rVV10, with Löwdin's projections of the states", "program": "our DFT code", "known_error": "In our tests on 61 crystals, our DFT code and VASP agreed within 0.05 eV on a centre and 1 point on a share nine times in ten, but another choice of orbitals often changes a share by 10 to 60% of itself, and typically moves a centre by 0.1 eV, or by 0.3 for an early metal's d and 0.7 for a metal's p."}, "notes": ["Our DFT code projects the states on free atoms' orbitals, made orthogonal by Löwdin's method, and our own script averages over energy, so counts and shares are approximate.", "A shell's centre is the mean energy of the middle 80% of its filled states, over all its element's atoms, and its marks are the means around their 10% and 90% points. Its count includes its share of the bonds, so a formally empty shell has one too.", "Energies are from the valence-band top, and states are counted down to −17 eV. A shell may have gaps between its marks, so its centre is a mean and needn't be a level. Weight in a distant band can pull a mark far out, and the centre too.", "The shares of the highest filled and the lowest empty state are means over any states that are degenerate with them. Those within 0.3 eV can differ, since a flatter band nearby can outweigh that state.", "The rest of the states lies in shells that aren't named, such as most elements' outer s, or in no orbital, as between the atoms. Most metals' empty p shells aren't projected on, so their neighbours' counts and shares take in part of that weight.", "The empty d shell of Sr is projected on for the shares, and not for the counts.", "The d shell of Sr is wide enough to take in part of the neighbours' states, so its weight in the filled states can be too high.", "These states are calculated without spin–orbit coupling, which would split Br 4p and Pb 6p.", "The remaining notes are on the crystal's structure and ground state.", "Without spin–orbit coupling, the gap in r²SCAN+rVV10 of a halide of Tl or Pb is typically about 10% too narrow.", "With spin–orbit coupling a gap in r²SCAN+rVV10 is usually too narrow, so it needn't be nearer the real one than the gap without."], "structure": {"cell": {"a": 7.884, "b": 13.655, "c": 12.348, "beta": 102.29}, "sites": [["Sr", "2a", 0, 0, 0], ["Sr", "4g", 0, 0.3335, 0], ["Sr", "4h", 0, 0.1667, 0.5], ["Pb", "2d", 0, 0.5, 0.5], ["Br", "4i", 0.2108, 0, 0.6286], ["Br", "4i", 0.3759, 0, 0.1284], ["Br", "8j", 0.1236, 0.1668, 0.8712], ["Br", "8j", 0.2089, 0.334, 0.6285]], "relaxed_in": "r²SCAN+rVV10", "starting_structure": "a calculated one from the Alexandria database"}, "values": {"filled_shells": {"Pb 6s": {"electrons_per_atom": 2.0, "centre_eV": -6.21, "lower_mark_eV": -7.2, "upper_mark_eV": -0.3}, "Pb 6p": {"electrons_per_atom": 1.4, "centre_eV": null, "lower_mark_eV": null, "upper_mark_eV": -1.6}, "Br 4p": {"electrons_per_atom": 5.7, "centre_eV": -1.46, "lower_mark_eV": -2.3, "upper_mark_eV": -0.7}}, "shares_within_0.3_eV_of_the_valence_band_top_percent": {"Br 4p": 78, "Pb 6s": 17, "Sr 4d": 5, "the rest": 1}, "shares_within_0.3_eV_of_the_conduction_band_bottom_percent": {"Pb 6p": 69, "Br 4p": 14, "Sr 4d": 5, "the rest": 11}, "shares_of_the_highest_filled_state_percent": {"Br 4p": 81, "Pb 6s": 15, "Sr 4d": 3, "the rest": 1}, "shares_of_the_lowest_empty_state_percent": {"Pb 6p": 69, "Br 4p": 15, "the rest": 16}}, "ground_state": {"method": "r²SCAN+rVV10", "program": "our DFT code", "energy_above_hull_meV_per_atom": 55, "magnetic_order": "none"}, "notes_on_the_results": {"notes": ["Part of Pb 6p lies far down, among the s bands, which pull its lower mark down to −13.5 eV, and can pull its centre too, which comes out at −3.45 eV, so neither is given as a value."]}, "run_times": {"this_property": ["Our DFT code, r²SCAN+rVV10 single point with density of states, 2 runs (18 atoms, 48 k-points, 405-point k-mesh for the density of states): 74 to 91 s each on 16 vCPUs (Intel Xeon).", "Of these, the runs added for the analysis of the shells (methods run: r²SCAN+rVV10) used 20 vCPU-minutes.", "Of these, the runs added for the analysis of the band edges (methods run: r²SCAN+rVV10) used 24 vCPU-minutes.", "A calculation may also rest on runs that weren't added for it."]}}